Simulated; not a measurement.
{"formula": "Sc2Sb", "space_group": "I4/mmm", "property": "electric field gradients and quadrupole couplings", "method": {"name": "r²SCAN", "program": "dft", "known_error": "In our tests on 74 crystals, none a known magnet or with a U, 83 quadrupole couplings lay typically 10% from the measured ones, but small ones can be far off, and in four salts with nearly degenerate d orbitals Fe's Mössbauer splittings were mostly 1.6 to 3 times too large."}, "notes": ["The gradients are for atoms at rest. Vzz is the tensor's principal value of largest size. A coupling is the size of eQVzz/h, for the isotope's tabulated quadrupole moment Q (Stone, IAEA, INDC(NDS)-0833, 2021). A site's number counts its element's sites in the structure's order.", "Spin–orbit coupling is left out, which can move the gradients at and beside Sb. In our tests it moved some heavy elements' by next to nothing, and Bi's in Bi₂Se₃ by over half.", "The gradients are those of the magnetic state, whose order, uneven filling of the orbitals or slight distortion can give a site a gradient or an asymmetry that the structure's symmetry forbids. Where it makes a site's atoms differ, the largest is given. An NQR line leaves out the hyperfine field of that order, which would split it.", "The remaining notes are on the crystal's structure and ground state.", "r²SCAN can give a metal moments that are too large, or that the real one lacks, and can choose the wrong order."], "caution": "Some of these results are doubtful; see the notes after them.", "values": {"sites": {"Sc1": {"Vzz_1e21_V_per_m2": -2.25, "asymmetry": 0.46, "isotope": "45Sc", "quadrupole_coupling_size_MHz": 12.0, "highest_NQR_line_MHz": 2.51}, "Sc2": {"Vzz_1e21_V_per_m2": -2.96, "asymmetry": 0.0, "isotope": "45Sc", "quadrupole_coupling_size_MHz": 15.7, "highest_NQR_line_MHz": 3.37}, "Sb": {"Vzz_1e21_V_per_m2": -0.79, "asymmetry": 0.0, "Vzz_axis": "along c (towards a neighbouring Sc)", "isotope": "121Sb", "quadrupole_coupling_size_MHz": 10.4, "highest_NQR_line_MHz": 3.12}}}, "structure": {"cell": {"a": 4.232, "c": 15.702}, "sites": [["Sc", "4c", 0, 0.5, 0], ["Sc", "4e", 0, 0, 0.1744], ["Sb", "4e", 0, 0, 0.3615]], "relaxed_in": "r²SCAN", "starting_structure": "a calculated one from the Alexandria database"}, "ground_state": {"method": "r²SCAN", "program": "dft", "energy_above_hull_meV_per_atom": 33, "magnetic_order": "ferromagnetic"}, "notes_on_the_results": {"notes": ["By Löwdin's projections, Sb's p orbital along the axis of Vzz holds 1.38 electrons, and the two across it 1.37 each on average. These counts move charge from anions to cations, so they compare only between sites with like neighbours, and to about 0.03 electron. In our tests an imbalance of under 0.2 electron followed the gradient poorly.", "At Sc1 and Sc2, a coarser mesh of k-points may change the gradient by up to a quarter, or by 0.04 × 10²¹ V/m² where it is small.", "The remaining notes are on the crystal's structure and ground state.", "The crystal lies 33 meV per atom above another structure of this formula, a measured one (COD 8100587) in space group P4/nmm."]}, "run_times": {"this_property": ["r²SCAN single point with electric field gradients, 2 runs (6 atoms, spin-polarised): 28 s (1,600 k-points) and 35 s (3,087 k-points) on 16 vCPUs (AMD EPYC).", "r²SCAN single point (6 atoms, 784 k-points, spin-polarised): 68 s on 4 vCPUs (Intel Xeon).", "Together these used 21 vCPU-minutes."]}}